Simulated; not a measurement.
{"formula": "CaCoSnO4", "space_group": "Imma", "property": "dielectric response", "method": {"name": "r²SCAN+U (U = 2.3 eV on Co) finite displacements for the vibrations and the Born charges, by forces and Berry phases, and HSE06 perturbation theory for the electronic permittivity, at 0 K, in its magnetic order", "program": "dft", "known_error": "In our tests of this method on magnetic insulators in which HSE06 gave a value, most of them with a U, the electronic permittivity was typically 5% from the measured one (12 crystals, whose mean errors reached 10%), and the static one typically 7% (15, many measured at room temperature, whose mean errors reached 21%)."}, "notes": ["Perturbation theory here doesn't take r²SCAN with spin, so the electronic permittivity is HSE06's, on the same structure.", "The indices and the reflectance, at normal incidence, hold well below the gap and above the vibrations, and the polarisability is by Clausius and Mossotti's relation. A single permittivity is a mean over directions, and the single index and the reflectance follow from the mean electronic permittivity. The principal indices are listed lowest first, and the birefringence is their spread.", "Tensors have x along a and y in the plane of a and b, and a Born tensor is that of the atom at its site's listed position, with a row for each direction of the field. An element's sites are numbered in the structure's order.", "The listed frequencies are harmonic, at Γ and transverse, with each degenerate set given once. Stability away from Γ wasn't calculated.", "The values leave out spin–orbit coupling.", "The remaining notes are on the crystal's structure and ground state.", "In our tests on oxides, the gap in r²SCAN with a U missed measured ones by 0.5 eV on average, and was about as often too wide as too narrow.", "r²SCAN+U can choose the wrong magnetic order, or give one to a crystal that really has none."], "structure": {"cell": {"a": 6.32, "b": 6.333, "c": 9.224}, "sites": [["Ca", "4e", 0, 0.25, 0.6359], ["Co", "4c", 0.25, 0.25, 0.25], ["Sn", "4a", 0, 0, 0], ["O", "8h", 0, 0.0285, 0.2211], ["O", "8i", 0.2182, 0.25, 0.0076]], "relaxed_in": "r²SCAN+U (U = 2.3 eV on Co)", "starting_structure": "a calculated one from the Alexandria database"}, "values": {"static_permittivity": 9.58, "electronic_permittivity": 3.52, "ionic_permittivity": 6.06, "refractive_index": 1.88, "principal_refractive_indices": [1.84, 1.879, 1.911], "birefringence": 0.071, "reflectance_below_the_gap": 0.093, "electronic_polarisability_Å3_per_formula_unit": 10.1, "static_permittivity_tensor": [[10.3, 0, 0], [0, 9.53, 0], [0, 0, 8.93]], "electronic_permittivity_tensor": [[3.39, 0, 0], [0, 3.65, 0], [0, 0, 3.53]], "born_charges_e": [{"site": "Ca", "mean": 2.45, "tensor": [[2.52, 0, 0], [0, 2.36, 0], [0, 0, 2.47]]}, {"site": "Co", "mean": 2.03, "tensor": [[2.4, 0, 0.58], [0, 1.86, 0], [0.71, 0, 1.83]]}, {"site": "Sn", "mean": 3.7, "tensor": [[2.89, 0, 0], [0, 4.52, 0.6], [0, 0.43, 3.68]]}, {"site": "O1", "mean": -2.01, "tensor": [[-1.84, 0, 0], [0, -2.13, 0], [0, 0.04, -2.06]]}, {"site": "O2", "mean": -2.08, "tensor": [[-2.06, 0, 0.14], [0, -2.24, 0], [0.15, 0, -1.92]]}], "infrared_active_frequencies_cm-1": [117, 121, 153, 170, 178, 179, 237, 278, 280, 293, 317, 354, 364, 373, 424, 461, 522, 554, 568, 630], "permittivity_that_each_adds": [0.06, 0.06, 0.01, 0.07, 0.0, 0.36, 0.62, 0.89, 0.71, 0.0, 0.01, 0.15, 0.53, 1.61, 0.25, 0.0, 0.39, 0.27, 0.02, 0.03], "other_optical_frequencies_cm-1": [124, 166, 181, 190, 190, 224, 255, 321, 323, 335, 369, 438, 455, 490, 493, 504, 519, 591, 650], "highest_polar_longitudinal_frequency_cm-1": 673}, "ground_state": {"method": "r²SCAN+U", "program": "dft", "energy_above_hull_meV_per_atom": 57, "magnetic_order": "antiferromagnetic"}, "notes_on_the_results": {"notes": ["Of the 6.06 that the ions add to the mean permittivity, 1.61 comes from the vibration at 373 cm⁻¹ (kinetic energy 73% O, 12% Sn and 11% Ca), 0.89 from that at 278 cm⁻¹ (56% Co, 28% O and 12% Ca) and 0.71 from that at 280 cm⁻¹ (85% O and 14% Co). The lowest vibration that adds 0.1 or more is at 179 cm⁻¹ (45% Ca, 36% Co and 18% O), and adds 0.36. The polar vibrations' mean frequency, weighted by what each adds and taken over inverse squares, is 291 cm⁻¹. That leaves out those under 121 cm⁻¹, which together add only 0.06.", "The lowest optical vibration's kinetic energy is 76% Co and 15% Sn, and the highest one's 100% O.", "The structure's symmetry forbids piezoelectricity.", "For comparison, the crystal was relaxed again and calculated wholly in PBEsol, with a U of 3.32 eV on Co. Its volume there is 0.8% smaller. Its gap on the k-mesh is then 1.74 eV. That gives a mean electronic permittivity of 4.14 and a static one of 10.6, with the lowest vibration at 116 cm⁻¹. That relaxation, and any run in PBEsol with phonons or Berry phases, count in this record's times, but not in its values."]}, "run_times": {"this_property": ["r²SCAN+U finite-difference Γ-point phonons with their ground state (28 atoms, 36 k-points, spin-polarised): 7.2 min on 16 vCPUs (Intel Xeon).", "r²SCAN+U single point with Berry-phase polarisation, 16 runs (28 atoms, 100 k-points, spin-polarised): 39 s to 2.7 min each on 16 vCPUs, summing to 26 min.", "HSE06 single point (28 atoms, 18 k-points, spin-polarised): 6.7 min on 16 vCPUs (Intel Xeon).", "HSE06 DFPT permittivity and Born charges with their ground state (28 atoms, 18 k-points, further k-points of its own for the field's response, spin-polarised): 5.8 min on 32 vCPUs (Intel Xeon).", "PBEsol+U single point, 2 runs (28 atoms, 24 k-points, spin-polarised): 20 to 24 s each on 4 vCPUs (Intel Xeon).", "PBEsol+U single point (28 atoms, 100 k-points, spin-polarised): 25 s on 16 vCPUs (Intel Xeon).", "PBEsol+U search for the lowest filling of the orbitals (28 atoms, 8 k-points, spin-polarised, light settings): 2.7 min on 4 vCPUs (Intel Xeon).", "PBEsol+U relaxation (28 atoms, 24 k-points, spin-polarised, 6 steps): 17 s on 16 vCPUs (Intel Xeon).", "PBEsol+U single point with band energies, 2 runs (28 atoms, 100 k-points, spin-polarised): 15 s (bands at 4 k-points) and 29 s (bands at 66 k-points) on 16 vCPUs.", "PBEsol+U DFPT Γ-point phonons, permittivity and Born charges with their ground state (28 atoms, 36 k-points, 144-point k-mesh for the field's response in a reduced basis, spin-polarised): 41 min on 16 vCPUs (Intel Xeon).", "Together these used 25 vCPU-hours."]}}